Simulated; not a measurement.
{"formula": "KSb3O4Br2", "space_group": "Amm2", "property": "Mössbauer parameters", "of": {"nucleus": "121Sb"}, "method": {"name": "r²SCAN", "program": "dft", "known_error": "In our tests its isomer shifts missed 16 measured ones by 0.5 mm/s on average, and its quadrupole couplings missed 83 measured ones of various elements, three of them Sb's, by 10% in the median."}, "notes": ["The parameters are for atoms at rest. Velocities are for the γ ray of 37.13 keV. The coupling is eQVzz, for the ground level's tabulated quadrupole moment Q of −543 mb (Stone, IAEA, INDC(NDS)-0833, 2021). A site's number counts its element's sites in the structure's order.", "The isomer shift is against InSb, from the density at the nucleus by a straight line that is fitted to the measured shifts of 16 sites. In our tests that line put InSb itself at +0.47 mm/s, and not at zero. How well it ranks similar crystals hasn't been tested.", "Spin–orbit coupling is left out, which can move the gradients at and beside Sb. In our tests it moved some heavy elements' by next to nothing, and Bi's in Bi₂Se₃ by over half.", "The remaining notes are on the crystal's structure and ground state.", "The gap in r²SCAN is typically 20 to 30% too narrow, by our tests."], "values": {"sites": {"Sb1": {"isomer_shift_mm_per_s": -6.97, "quadrupole_coupling_mm_per_s": 7.53, "Vzz_1e21_V_per_m2": -17.2, "asymmetry": 0.33, "Vzz_axis": "along c"}, "Sb2": {"isomer_shift_mm_per_s": -4.35, "quadrupole_coupling_mm_per_s": 13.49, "Vzz_1e21_V_per_m2": -30.8, "asymmetry": 0.0, "Vzz_axis": "along c"}, "Sb3": {"isomer_shift_mm_per_s": -7.65, "quadrupole_coupling_mm_per_s": 6.3, "Vzz_1e21_V_per_m2": -14.4, "asymmetry": 0.37, "Vzz_axis": "along c"}}, "mean_isomer_shift_mm_per_s": -6.33}, "structure": {"cell": {"a": 5.447, "b": 5.443, "c": 13.225}, "sites": [["K", "2a", 0, 0, 0], ["Sb", "2a", 0, 0, 0.284], ["Sb", "2b", 0.5, 0, 0.4389], ["Sb", "2b", 0.5, 0, 0.7815], ["O", "8f", 0.2633, 0.236, 0.3601], ["Br", "2a", 0, 0, 0.6387], ["Br", "2b", 0.5, 0, 0.1234]], "relaxed_in": "r²SCAN", "starting_structure": "a calculated one, made by putting other elements into a structure from the Materials Project or the Crystallography Open Database and relaxing it with the learned potential PET-OMat"}, "ground_state": {"method": "r²SCAN", "program": "dft", "energy_above_hull_meV_per_atom": 54, "magnetic_order": "none"}, "notes_on_the_results": {"notes": ["By Löwdin's projections, Sb1's valence shell holds 1.80 s and 1.84 p electrons, of which the p orbital along the axis of Vzz holds 0.74 electrons, and the two across it 0.55 each on average; Sb2's valence shell holds 1.70 s and 1.91 p electrons, of which the p orbital along the axis of Vzz holds 0.85 electrons, and the two across it 0.53 each on average; Sb3's valence shell holds 1.83 s and 1.80 p electrons, of which the p orbital along the axis of Vzz holds 0.71 electrons, and the two across it 0.55 each on average. These counts move charge from anions to cations, so they compare only between sites with like neighbours, and to about 0.03 electron. In our tests such counts followed large changes of a gradient, but not always those of about 10%. In a few test crystals an s electron was worth about −19 mm/s of shift, and a p electron +1."]}, "run_times": {"this_property": ["r²SCAN single point with electric field gradients (10 atoms, 200 k-points): 27 s on 4 vCPUs (Intel Xeon).", "r²SCAN single point (10 atoms, 200 k-points): 29 s on 4 vCPUs (Intel Xeon).", "Together these used 3.7 vCPU-minutes."]}}